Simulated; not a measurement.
{"formula": "Y2BiO2", "space_group": "I4/mmm", "property": "core-level shift in X-ray photoemission", "of": {"line": "Y 3d", "reference": "yttrium, in space group 194"}, "method": {"name": "r²SCAN without spin–orbit coupling, with a core electron lifted to the Fermi level on one atom in a supercell of 45 atoms, and the valence electrons relaxed (ΔSCF). Our own script subtracts the reference crystal's result", "program": "VASP 6.6.1", "known_error": "In our tests on 43 lines of metals it missed the measured shifts by 0.3 eV on average, and Pd's and Pt's in intermetallics were about 0.6 too high."}, "notes": ["A positive shift is a higher binding energy than the reference's. The initial-state part is from the level's depth in the ground state, and the screening part is positive where the hole is screened less well than in the reference. Satellites, vibrations and surfaces are left out.", "The level's depth is from the crystal's own cell, and the screening part from two runs of the supercell with the same settings, with the hole and without. There the hole's atom is a species of its own, and the others may have softer PAW files.", "The reference was calculated at its measured structure."], "structure": {"cell": {"a": 3.869, "c": 13.491}, "sites": [["Y", "4e", 0, 0, 0.3314], ["Bi", "2a", 0, 0, 0], ["O", "4d", 0, 0.5, 0.25]], "relaxed_in": "r²SCAN", "starting_structure": "a calculated one from the Materials Project"}, "values": {"binding_energy_from_the_fermi_level_eV": 156.98, "binding_energy_shift_eV": 1.18, "initial_state_part_eV": -0.13, "screening_part_eV": 1.31, "counted_from": "the Fermi level", "reference_counted_from": "the Fermi level"}, "ground_state": {"method": "r²SCAN", "program": "our DFT code", "energy_above_hull_meV_per_atom": 0, "magnetic_order": "none"}, "run_times": {"this_property": ["VASP, r²SCAN ground state with its core levels, 2 runs: 53 s (5 atoms, 972 k-points) and 54 s (2 atoms, 3,888 k-points) on 16 vCPUs.", "VASP, r²SCAN ΔSCF core-level binding energy from a ground state and a core-hole run, 2 runs (3×3×3 k-mesh): 9.4 min (36 atoms) and 15 min (45 atoms) on 16 vCPUs (AMD EPYC).", "Together these used 7.0 vCPU-hours.", "Its runs, timed or not, include those on its reference."]}}